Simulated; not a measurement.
{"formula": "Sc4Sb2O", "space_group": "I4/mmm", "property": "Bader charges", "method": {"name": "r²SCAN, with Bader's analysis of the density", "program": "our DFT code", "known_error": "In our tests on over 100 crystals, our DFT code's and VASP's mean charges of an element differed by 0.01 e in the median, and by about 0.3 e at most, in perchlorates, where our DFT code's match a calculation with all the electrons."}, "notes": ["A Bader charge is not an oxidation state: in a salt it's usually smaller, and in an alloy it also counts how the atoms share the space.", "Our own script averages the atoms' charges, and gives any maximum of the density on a bond between two like atoms of a non-metal or metalloid to those atoms.", "Electrons between the atoms, as in an electride, count as an atom's unless the density has a maximum there.", "The values leave out spin–orbit coupling."], "structure": {"cell": {"a": 4.204, "c": 15.863}, "sites": [["Sc", "4c", 0, 0.5, 0], ["Sc", "4e", 0, 0, 0.1764], ["Sb", "4e", 0, 0, 0.3608], ["O", "2a", 0, 0, 0]], "relaxed_in": "r²SCAN", "starting_structure": "a calculated one from the Alexandria database"}, "values": {"mean_charges_e": {"Sc": 1.44, "Sb": -2.14, "O": -1.5}, "mean_basin_volumes_Å3": {"Sc": 12.4, "Sb": 38.9, "O": 12.6}}, "ground_state": {"method": "r²SCAN", "program": "our DFT code", "energy_above_hull_meV_per_atom": 89, "magnetic_order": "none"}, "run_times": {"this_property": ["Our DFT code, r²SCAN single point with Bader charges (7 atoms, 800 k-points): 15 s on 4 vCPUs (AMD EPYC)."]}}